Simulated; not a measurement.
{"formula": "BaNiScSe3", "space_group": "C2/m", "property": "band gap", "method": {"name": "HSE06, without phonons or spin–orbit coupling", "program": "dft", "known_error": "In our tests on 44 magnetic insulators of 3d metals, HSE06 missed the measured gap, mostly an edge of absorption, by 0.7 eV on average, and was usually too wide."}, "notes": ["Whether the gap is direct is judged in the zone of the magnetic cell, which is twice as large as the crystal's primitive cell and folds its bands.", "HSE06 can open a false gap in a magnetic chalcogenide, pnictide or intermetallic compound of V, Cr, Fe, Co or Ni that is really a metal, or make a real gap far too wide: in one of our tests three times the measured one.", "The remaining notes are on the crystal's structure and ground state.", "Without a U, r²SCAN can turn an insulating sulfide or selenide with moments into a metal, as r²SCAN did GaV₄S₈ in our tests, though most such metals had no gap in HSE06 either.", "r²SCAN can give a metal moments that are too large, or that the real one lacks, and can choose the wrong order."], "caution": "The crystal's structure or ground state is in some doubt; see the notes after the results.", "values": {"band_gap_eV": 0.78, "gap_type": "indirect", "least_direct_gap_eV": 0.97}, "structure": {"cell": {"a": 13.941, "b": 4.041, "c": 10.171, "beta": 91.07}, "sites": [["Ba", "4i", 0.2534, 0, 0.2525], ["Ni", "4i", 0.4705, 0, 0.7601], ["Sc", "2a", 0, 0, 0], ["Sc", "2c", 0, 0, 0.5], ["Se", "4i", 0.0648, 0, 0.7498], ["Se", "4i", 0.3701, 0, 0.9464], ["Se", "4i", 0.3734, 0, 0.5595]], "relaxed_in": "r²SCAN", "starting_structure": "a calculated one from the Open Quantum Materials Database"}, "ground_state": {"method": "r²SCAN", "program": "dft", "energy_above_hull_meV_per_atom": 40, "band_gap_eV": 0.0, "magnetic_order": "antiferromagnetic", "kind_of_order_is_decided_in_this_method": false}, "notes_on_the_results": {"notes": ["The structure was relaxed as a metal's, since r²SCAN leaves it no gap.", "The remaining notes are on the crystal's structure and ground state.", "The crystal's relaxation began in space group Cmcm with 12 atoms in the primitive cell, and didn't keep that symmetry.", "The magnetic order is undecided, since the lowest states are too close to rank with confidence."]}, "run_times": {"this_property": ["HSE06 single point with band energies, 3 runs (24 atoms, 20 k-points, spin-polarised): from 4.4 min to 9.3 min (both of those: bands at 4 k-points) on 32 vCPUs (Intel Xeon), summing to 19 min.", "PBEsol+U single point, 2 runs (24 atoms, 12 k-points, spin-polarised): 32 to 65 s each on 4 vCPUs (Intel Xeon).", "PBEsol+U search for the lowest filling of the orbitals (24 atoms, 12 k-points, spin-polarised, light settings): 76 s on 16 vCPUs (AMD EPYC).", "Together these used 10 vCPU-hours."]}}